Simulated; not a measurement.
{"formula": "CuInO2", "space_group": "R-3m", "property": "phonon-limited carrier mobility", "of": {"carriers": "electrons"}, "method": {"name": "Iterated Boltzmann equation with all phonons and electron–phonon matrix elements in PBEsol at the structure given, dipoles and quadrupoles included, on bands that our own script fitted to HSE06's, without spin–orbit coupling", "program": "ABINIT 10.8.3, and our DFT code for HSE06's bands", "known_error": "It leaves out defects, dopants, polarons and two-phonon scattering, and in our tests ten mobilities of crystals without oxygen came out 0.7 to 3.2 times those measured, and those of KTaO₃'s and anatase's electrons, which lie in bands of d states, five and eight times."}, "notes": ["The conductivity mass is the harmonic mean over three axes.", "Values without an axis are means over directions.", "The acoustic phonons' share is that of the resistivity's mean over directions, on the coarser mesh of wavevectors.", "The remaining notes are on the crystal's structure and ground state.", "r²SCAN binds monovalent Cu in oxides too weakly against divalent Cu and the metal, by about 0.1 eV for each Cu atom in our test against measurement. So it makes Cu₂O unstable against CuO and Cu, though the real one is stable.", "r²SCAN puts Cu's and Ag's filled d levels too high, so such a compound's gap is typically 0.8 to 1.5 eV too narrow, and can close."], "caution": "Some of these results are doubtful; see the notes after them.", "structure": {"cell": {"a": 3.307, "c": 17.317}, "sites": [["Cu", "3a", 0, 0, 0], ["In", "3b", 0, 0, 0.5], ["O", "6c", 0, 0, 0.1056]], "relaxed_in": "r²SCAN", "starting_structure": "a measured one from the Crystallography Open Database"}, "values": {"drift_mobility_300K_cm2_per_V_s": 190, "drift_mobility_by_axis_300K_cm2_per_V_s": {"a": 190, "c": 180}, "weighted_mobility_300K_cm2_per_V_s": 60, "diffusion_coefficient_300K_cm2_per_s": 4.9, "momentum_relaxation_time_300K_fs": 51, "acoustic_branches_share_of_resistance_to_nearest_5_percent": 0, "conductivity_mass_300K_in_electron_masses": 0.47, "conductivity_mass_by_axis_300K_in_electron_masses": {"a": 0.44, "c": 0.53}, "density_of_states_mass_of_all_valleys_300K_in_electron_masses": 0.46, "effective_density_of_states_300K_1e19_per_cm3": 0.79, "modelled_seebeck_coefficient_at_1e18_per_cm3_300K_microvolt_per_K": -340, "modelled_highest_power_factor_300K_microwatt_per_cm_K2": 6.4, "electronic_permittivity": 4.8, "static_permittivity": 8.2, "highest_phonon_energy_meV": 87}, "ground_state": {"method": "r²SCAN", "program": "our DFT code", "energy_above_hull_meV_per_atom": 21, "magnetic_order": "none"}, "notes_on_the_results": {"notes": ["The electrons lie in one valley at Γ.", "The permittivities are PBEsol's, with its gap widened by 1.37 eV, as much as HSE06 widens it between PBEsol's edges. 1/ε∞ − 1/ε₀, together with the polar phonons' energy, sets how strongly those of long wavelength scatter. At shorter wavelengths the scattering keeps more of PBEsol's own screening.", "The Seebeck coefficient and the power factor are from a model with these carriers alone, in which the conductivity is a power of the energy, fitted to the Boltzmann equation's solution. The power factor is the highest within the doping that the model covers, at about 8 × 10¹⁸ per cm³. The model leaves out scattering by dopants, screening by their carriers, and phonon drag. In our tests on 19 samples of seven crystals, within the doping that it covers, it gave 0.3 to 1.4 times the measured Seebeck coefficients, and typically 0.8 times. It gave 1.2 to 6 times four measured power factors. With a third as many wavevectors the power factor is 9% higher.", "With PBEsol's own bands (conductivity mass 0.5 mₑ) and electronic permittivity (5.7), the mobility would be about the same. With a third as many wavevectors for the carriers, the mobility is 9% higher, so a finer mesh would probably lower it further. That is for the mean. The coarser mesh gives 210 in every direction."]}, "run_times": {"this_property": ["ABINIT, PBEsol search for band valleys with its ground state (4 atoms): 3.1 min on 32 vCPUs (Intel Xeon).", "ABINIT, PBEsol DFPT electron–phonon coupling with its ground state and iterative Boltzmann mobilities (4 atoms, 5×5×5 q-mesh, k-meshes up to 60×60×60 near the band edge): 6.3 h on 60 vCPUs (AMD EPYC)."]}}